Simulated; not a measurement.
{"formula": "TiTcBe4", "space_group": "F-43m", "property": "optical response and colour of a metal", "method": {"name": "r²SCAN", "program": "dft", "known_error": "In our tests on 21 metals, its reflectance near 633 nm missed the measured one by 4 percentage points in the median, but by 19 to 28 in copper, TiN and AuAl₂, and in an earlier test by 38 in VN."}, "notes": ["The spectrum is that of independent particles, without local fields or spin–orbit coupling. The free electrons' damping isn't calculated, but taken as 0.1 eV. The transitions between bands are smeared by 0.1 eV, and their lifetimes, which would smooth peaks and dips, are left out.", "A reflectance is a flat surface's at normal incidence, and the colour is that of its mirror reflection in daylight. They and ε are means over polarisations. The film is free-standing and has that mean ε, and the sunlight is AM1.5G. The sphere is far smaller than the wavelength, and a value for a range is a mean over photon energy.", "These are the figures of the magnetic order that is given, and can change much with that order. The plasma energy and colour can be far off if the moments are false.", "The lowest plasmon is taken as the first energy at which ε₁ rises through zero with an ε₂ under 2, or under 5 if that zero is sharp. The strongest peak of energy loss can lie far higher. Over 8 eV ε₁ often grazes zero, so the plasmon can be many eV wide, and another zero could have counted. Its energy hasn't been tested against measurement."], "caution": "The crystal's structure or ground state is in some doubt; see the notes after the results.", "values": {"unscreened_plasma_energy_of_free_electrons_eV": 2.92, "lowest_plasmon_eV": 8.65, "interband_onset_eV": null, "reflectance_percent": {"450 nm": 57, "550 nm": 57, "633 nm": 57, "650 nm": 56}, "permittivity_at_633_nm": {"ε1": 27, "ε2": 33}, "interband_ε2": {"0.5 eV": 19, "0.75 eV": 37, "1 eV": 15, "1.25 eV": 13, "1.5 eV": 19, "2 eV": 36, "3 eV": 26, "5 eV": 6.4}, "colour_CIELAB": {"L*": 81, "a*": 1, "b*": 1, "C*": 1}, "sunlight_absorbed_by_an_opaque_piece_percent": 47, "daylight_through_a_10_nm_film_percent": 12, "absorption_of_a_small_sphere_in_water_um2_per_um3": {"400 to 700 nm": 7.8, "700 to 1350 nm": 3.2}, "mean_interband_ε2_from_800_to_2500_nm": 22}, "structure": {"cell": {"a": 6.254}, "sites": [["Ti", "4a", 0, 0, 0], ["Tc", "4c", 0.25, 0.25, 0.25], ["Be", "16e", 0.6236, 0.6236, 0.6236]], "relaxed_in": "r²SCAN", "starting_structure": "a calculated one from the Open Quantum Materials Database"}, "ground_state": {"method": "r²SCAN", "program": "dft", "energy_above_hull_meV_per_atom": 0, "magnetic_order": "ferromagnetic", "kind_of_order_is_decided_in_this_method": false}, "notes_on_the_results": {"notes": ["The mean ε₁ first rises through zero at 0.41 eV, but with an ε₂ of 23 that is too damped to count as a plasmon. The lowest zero that is sharp, or has little loss, is the plasmon at 8.65 eV.", "Up to 8 eV, the mean ε₂ of the transitions between bands has local peaks of 37 at 0.7 eV and 38 at 2.1 eV. It is already over 1 at 0.3 eV, the lowest energy that is looked at, so no onset is given. A clear window, in which it stays under 1 just above the plasmon, is looked for only where the plasmon lies under 5 eV.", "Between 0.5 and 5 eV, a small sphere of it in water absorbs with its most prominent peak at 1.00 eV, where its cross-section for each volume is 4.9 μm² per μm³ and ε is 6.2 + 16i. By 5 eV that cross-section has risen further, to 82. The sphere's plasmon needs ε₁ near −3.5 and a small ε₂.", "The remaining notes are on the crystal's structure and ground state.", "The magnetic order is undecided, since the lowest states are too close to rank with confidence. DFT often gives a metal weak moments that the real one lacks, so this one's may not be real."]}, "run_times": {"this_property": ["r²SCAN single point with independent-particle optics (6 atoms, 11×11×11 k-mesh, 50 bands, k·p interpolation between the k-points, spin-polarised): 42 s on 4 vCPUs (Intel Xeon)."]}}